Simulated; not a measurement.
{"formula": "Pd5Sn7", "space_group": "I4mm", "property": "Mössbauer parameters", "of": {"nucleus": "119Sn"}, "method": {"name": "r²SCAN", "program": "dft", "known_error": "In our tests its isomer shifts missed 27 measured ones by 0.12 mm/s on average, and its splittings were typically a quarter off, and too large for tin(II)."}, "notes": ["The parameters are for atoms at rest. Velocities are for the γ ray of 23.87 keV. The splitting has the sign of eQVzz, for the excited level's tabulated quadrupole moment Q of −132 mb (Stone, IAEA, INDC(NDS)-0833, 2021). A site's number counts its element's sites in the structure's order.", "The isomer shift is against CaSnO₃ or SnO₂, from the density at the nucleus by a straight line that is fitted to the measured shifts of 27 sites. How well it ranks similar crystals hasn't been tested.", "Spin–orbit coupling is left out, which can move the gradients at and beside Sn. In our tests it moved some heavy elements' by next to nothing, and Bi's in Bi₂Se₃ by over half."], "values": {"sites": {"Sn1": {"isomer_shift_mm_per_s": 2.07, "quadrupole_splitting_mm_per_s": 1.67, "Vzz_1e21_V_per_m2": -20.1, "asymmetry": 0, "Vzz_axis": "along c (towards a neighbouring Pd)"}, "Sn2": {"isomer_shift_mm_per_s": 2.15, "quadrupole_splitting_mm_per_s": 0.62, "Vzz_1e21_V_per_m2": -7.31, "asymmetry": 0.35, "Vzz_axis": "at right angles to c"}, "Sn3": {"isomer_shift_mm_per_s": 2.15, "quadrupole_splitting_mm_per_s": 1.34, "Vzz_1e21_V_per_m2": -16.1, "asymmetry": 0.21, "Vzz_axis": "at 26° to its shortest bond (to Pd)"}}, "mean_isomer_shift_mm_per_s": 2.14}, "structure": {"cell": {"a": 8.735, "c": 6.632}, "sites": [["Pd", "2a", 0, 0, 0], ["Pd", "8d", 0.2445, 0, 0.3487], ["Sn", "2a", 0, 0, 0.6127], ["Sn", "4b", 0, 0.5, 0.1058], ["Sn", "8c", 0.2153, 0.2153, 0.0215]], "relaxed_in": "r²SCAN", "starting_structure": "a calculated one from the Alexandria database"}, "ground_state": {"method": "r²SCAN", "program": "dft", "energy_above_hull_meV_per_atom": 47, "magnetic_order": "none"}, "notes_on_the_results": {"notes": ["By Löwdin's projections, Sn1's valence shell holds 1.50 s and 2.56 p electrons, of which the p orbital along the axis of Vzz holds 1.00 electrons, and the two across it 0.78 each on average; Sn2's valence shell holds 1.47 s and 2.54 p electrons, of which the p orbital along the axis of Vzz holds 0.89 electrons, and the two across it 0.82 each on average; Sn3's valence shell holds 1.49 s and 2.53 p electrons, of which the p orbital along the axis of Vzz holds 0.98 electrons, and the two across it 0.78 each on average. These counts move charge from anions to cations, so they compare only between sites with like neighbours, and to about 0.03 electron. In our tests such counts followed large changes of a gradient, but not always those of about 10%. In a few test crystals an s electron was worth about +3.6 mm/s of shift, and a p electron −0.4."]}, "run_times": {"this_property": ["r²SCAN single point with electric field gradients (12 atoms, 720 k-points): 18 s on 16 vCPUs (Intel Xeon).", "r²SCAN single point with electric field gradients (12 atoms, 320 k-points): 41 s on 4 vCPUs (Intel Xeon).", "r²SCAN single point (12 atoms, 320 k-points): 80 s on 4 vCPUs (Intel Xeon).", "Together these used 13 vCPU-minutes."]}}